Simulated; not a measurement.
{"title": "Diffusion of Ir through Ni₂Al₃, by Al vacancies", "series": ["Guests in Ni₂Al₃, on the Al site", "Ir in intermetallic compounds, on a host atom's site"], "method": "Plane-wave PAW DFT in our DFT code, in a neutral periodic cell of the ideal crystal, of fixed size, at 0 K, with no zero-point energy or spin–orbit coupling. The learned potential PET-MAD-S 1.6 proposed starting structures, and gives none of the values. r²SCAN relaxed them with quicker settings: a 2×2×2 k-mesh, a smearing of 0.2 eV, coarser grids, larger cores for a host's late metals, and plane waves that fade out around 390 eV. r²SCAN's energies are single points at those structures, on a 6×6×6 mesh (interpolated from a coarser one) with that cutoff at 570 eV and a search for lower electronic and magnetic states, and are extrapolated from a smearing of 0.1 eV to none. PBEsol, RPBE and optB86b-vdW gave single points on the coarse mesh, with spin only where r²SCAN has moments and with those structures stretched to each one's own lattice, and take r²SCAN's correction for the mesh.", "search": "The potential found 33 forms and tried 116 paths between them. r²SCAN then made 24 relaxations, screened the saddles that could matter by single points, and made 14 climbing-image elastic bands, from bent starts. No saddle's vibrations were calculated. The search allows one vacancy, within 5.2 Å of the guest, and at most one host atom on a wrong site, so it leaves out clusters of vacancies. This is diffusion through the perfect lattice, while in a real film grain boundaries are often much faster.", "definitions": "The migration barrier is the highest saddle of the lowest path found on which the guest can travel without end, over the defect's lowest form. The pair has to travel as a whole, so the vacancy must also get round the guest, or leave it and come back. A binding energy is positive where the two attract. The activation energies are the highest saddle over the lone guest on its site, with and without the cost of making the vacancy, and hold at low temperature while few guests are paired. But where a vacancy costs less than the binding energy, most guests on these sites are paired in equilibrium, so the one with equilibrium vacancies counts from the pair, and equals the migration barrier. Clusters aren't allowed for. A guest that prefers another sort of site has to pay that difference too. A removed host atom goes to a reservoir at either of two limits. Each is where the host meets that pure element (face-centred cubic Ni; face-centred cubic Al) or, if that comes first, where the other element's vacancies cost nothing. Each method has its own limits, which are named as in r²SCAN. These are outer bounds, which ignore antisites, the host's other compounds and any that the guest would form. A relaxation volume is by how much the defect would swell the crystal at a fixed shape (which the bulk modulus also assumes), and directions are on the conventional cell's three axes.", "known_errors": "Against measurements, the main method's activation energies with equilibrium vacancies, taken at a pure element's chemical potential or midway between the two and not at these records' narrower limits, were 51% off on average (2.25 eV, and at worst 101% too high, for Mo in MoSi₂) for 10 cases in TiC, ZrC, NbC, NiAl, MoSi₂, TiSi₂, CoSi₂ and TiN, and 9 were too high. That misses our mark for the values. The other functionals erred alike. The cell's size and the search's limits explain a part. The rest, which wasn't tested, is probably that real samples are off stoichiometry, and diffuse by clusters of defects or along boundaries. So diffusion in a real film may be many decades faster. The barrier wasn't checked apart from the other terms. In tests, a final mesh 1.6 times as dense moved 9 barriers by 0.01 eV on average (0.4% of their size, and 0.03 eV at most), and 21 vacancies' formation energies by 0.03 eV on average (1.4% of their size, and 0.13 eV at most). Cells of twice the size moved 14 barriers by 0.09 eV on average (3.0% of their size, and 0.39 eV at most), and 12 vacancies' formation energies by 0.07 eV on average (2.3% of their size, and 0.29 eV at most). VASP in our DFT code's place moved 7 barriers by 0.01 eV on average (0.3% of their size, and 0.02 eV at most), and 4 vacancies' formation energies by 0.01 eV on average (0.3% of their size, and 0.02 eV at most). The search can miss a lower path or form. Of 53 routes that a test searched again, twice as hard and with other potentials, 4 ended with a saddle or a resting form over 0.1 eV lower, and 2 with one that much higher, by up to 23% of the barrier. Binding energies are less sure in proportion. The denser mesh moved 7 of them by 0.03 eV on average (9% of their size, and 0.06 eV at most), and the larger cells moved 10 by 0.04 eV (10%, and 0.14 eV at most).", "doubts": ["Some of these results are doubtful; see the notes after them."], "host": {"name": "Ni₂Al₃", "structure": "Ni₂Al₃ type", "space_group": "P-3m1 (164)", "r²SCAN lattice constants, Å": [4.005, 4.005, 4.869], "r²SCAN bulk modulus, GPa": 145, "supercell": "90 sites, at least 11.96 Å from their images", "formation energy, eV per atom": {"r²SCAN": -0.64, "PBEsol": -0.62, "RPBE": -0.6, "optB86b-vdW": -0.62}, "r²SCAN mean Bader charges, e": {"Ni": -2.75, "Al": 1.83}, "r²SCAN chemical potentials, in eV from the pure elements'": {"Ni-rich": {"Ni": 0.0, "Al": -1.07}, "Al-rich": {"Ni": -1.6, "Al": 0.0}}}, "values": {"migration barrier, eV": {"r²SCAN": 1.53, "PBEsol": 1.61, "RPBE": 1.4, "optB86b-vdW": 1.48}, "vacancy's formation energy, eV": {"against pure Al": {"r²SCAN": 3.22, "PBEsol": 3.15, "RPBE": 2.77, "optB86b-vdW": 2.96}, "Ni-rich": {"r²SCAN": 2.15, "PBEsol": 2.12, "RPBE": 1.78, "optB86b-vdW": 1.93}, "Al-rich": {"r²SCAN": 3.22, "PBEsol": 3.15, "RPBE": 2.77, "optB86b-vdW": 2.96}}, "activation energy with equilibrium vacancies, eV": {"Ni-rich": {"r²SCAN": 3.33, "PBEsol": 3.17, "RPBE": 2.78, "optB86b-vdW": 2.9}, "Al-rich": {"r²SCAN": 4.4, "PBEsol": 4.2, "RPBE": 3.77, "optB86b-vdW": 3.93}}, "binding energy of the lowest pair, eV": {"r²SCAN": 0.35, "PBEsol": 0.57, "RPBE": 0.4, "optB86b-vdW": 0.51}, "activation energy at a fixed concentration of vacancies, eV": {"r²SCAN": 1.18, "PBEsol": 1.05, "RPBE": 1.0, "optB86b-vdW": 0.97}, "the path's highest hop that moves the guest": {"in which": "the guest moves 2.48 Å", "its top over the lowest pair, eV": {"r²SCAN": 1.53, "PBEsol": 1.61, "RPBE": 1.4, "optB86b-vdW": 1.48}}, "directions": "That barrier is for travel within the (0 0 1) plane or any equivalent. A vacancy that goes further than 5.2 Å from the guest wasn't tried, and might open more directions at that barrier.", "migration barrier in all three dimensions (an upper bound), eV": {"r²SCAN": 1.79, "PBEsol": 1.95, "RPBE": 1.64, "optB86b-vdW": 1.84}, "agreement": "r²SCAN, PBEsol, RPBE and optB86b-vdW put the migration barrier from 1.40 to 1.61 eV, a spread of 14% of r²SCAN's value."}, "rates": {"about": "Each is log₁₀ of a rate in s⁻¹, as ν exp(−E/kT) with that functional's energy. ν is 2.5 THz, the frequency in a sine-shaped well of the limiting hop's r²SCAN height, length and mass. That leaves out the entropy and the number of equivalent hops, which can add two or more decades, and an error of 0.1 eV is 0.75 decades at 400 °C.", "one pair's passages over the highest saddle": {"100 °C": {"r²SCAN": -8.3, "PBEsol": -9.4, "RPBE": -6.5, "optB86b-vdW": -7.6}, "400 °C": {"r²SCAN": 0.9, "PBEsol": 0.3, "RPBE": 1.9, "optB86b-vdW": 1.3}, "800 °C": {"r²SCAN": 5.2, "PBEsol": 4.8, "RPBE": 5.8, "optB86b-vdW": 5.5}}}, "the lowest form, in r²SCAN": {"form": "The guest is on a site of Al, 0.09 Å from its centre. Empty or shared site: Ni (2.5 Å from the guest). An atom of Ni (4.0 Å from the guest) stands on a site of Al.", "guest's nearest atoms' distances, Å": {"Ni": [2.5, 2.54, 2.58, 2.59], "Al": [2.53, 2.55, 2.62, 2.64, 2.64, 2.89]}, "guest's Bader charge, e": -2.28, "guest's Bader volume, Å³": 27.7, "guest's moment, μB": 0.0, "relaxation volume, Å³": -8.6, "atoms around the guest (x y z from it, Å)": "Ni 0.04 -0.06 2.50; Al -1.98 0.94 1.26; Ni 0.06 -0.10 -2.54; Al -1.98 -0.91 -1.33; Ni 2.06 1.12 -1.07; Ni 0.01 -2.36 -1.08; Al 1.97 1.05 1.38; Al 0.03 -2.26 1.36; Al -0.07 2.12 -1.57; Al 2.04 -1.20 -1.65"}, "the highest saddle, in r²SCAN": {"on a hop in which": "the guest moves 2.48 Å", "guest's nearest atoms' distances, Å": {"Al": [2.35, 2.41, 2.44, 2.68, 2.98], "Ni": [2.53, 2.91]}, "guest's Bader charge, e": -2.35, "guest's Bader volume, Å³": 29.2, "guest's moment, μB": 0.0, "relaxation volume, Å³": -6.1, "atoms around the guest (x y z from it, Å)": "Al -1.10 0.29 2.06; Al 1.24 1.53 -1.40; Al -0.90 -1.98 -1.10; Ni 1.23 -0.91 -2.02; Al -0.72 2.53 0.52; Ni -2.75 -0.82 0.49; Al -0.85 0.26 -2.85; Al -2.71 1.29 -0.98; Ni 3.13 0.31 -0.54; Ni 1.08 -0.81 2.90; Ni -0.85 2.60 -1.92; Ni 1.14 -3.18 -0.55"}, "path": {"about": "Energies here are r²SCAN's with the quicker settings, over form A, which is the lowest with the final ones. These hops can be repeated without end, and each round advances the guest by 4.0 Å along [0 1 0] on average.", "forms": {"A": {"energy, eV": 0.0, "form": "The guest is on a site of Al, 0.09 Å from its centre. Empty or shared site: Ni (2.5 Å from the guest). An atom of Ni (4.0 Å from the guest) stands on a site of Al."}, "B": {"energy, eV": 0.35, "form": "The guest is on a site of Ni, 0.04 Å from its centre. Empty or shared site: Al (2.5 Å from the guest). An atom of Ni (2.6 Å from the guest) stands on a site of Al."}, "C": {"energy, eV": 0.51, "form": "The guest is on a site of Ni, 0.08 Å from its centre. Empty or shared site: Al (2.4 Å from the guest). An atom of Ni (2.5 Å from the guest) stands on a site of Al."}, "D": {"energy, eV": 0.35, "form": "The guest is on a site of Al, 0.05 Å from its centre. Empty site: Al (4.0 Å from the guest)."}, "E": {"energy, eV": 0.47, "form": "The guest is on a site of Al, 0.04 Å from its centre. Empty site: Al (4.8 Å from the guest)."}}, "hops": [{"from": "A", "to": "B", "in which": "the guest moves 2.48 Å", "top, eV": 1.55}, {"from": "B", "to": "C", "in which": "an atom of Al moves 2.65 Å", "top, eV": 1.31}, {"from": "C", "to": "B", "in which": "an atom of Al moves 2.65 Å", "top, eV": 1.31}, {"from": "B", "to": "A", "in which": "the guest moves 2.48 Å", "top, eV": 1.55}, {"from": "A", "to": "D", "in which": "an atom of Ni moves 2.6 Å", "top, eV": 1.45}, {"from": "D", "to": "E", "in which": "an atom of Al moves 2.38 Å", "top, eV": 1.04}, {"from": "E", "to": "D", "in which": "an atom of Al moves 2.38 Å", "top, eV": 1.04}, {"from": "D", "to": "A", "in which": "an atom of Ni moves 2.6 Å", "top, eV": 1.45}]}, "notes_on_the_results": {"doubts": ["The host's atoms are arranged otherwise in the lowest pair than round the lone vacancy. The other methods take r²SCAN's choice for each, which may itself make their binding energies differ."]}, "run_times": ["r²SCAN relaxation of the perfect supercell, in our DFT code (90 atoms): 26 s on 16 vCPUs (AMD EPYC).", "r²SCAN single points at the full cutoff, on the fine mesh with a search for lower electronic states, and on the coarse mesh, in our DFT code, 10 runs (89 to 90 atoms): 26 to 59 s each on one H100.", "single points in PBEsol, RPBE, optB86b-vdW, in our DFT code, 4 runs (89 to 90 atoms): 12 to 35 s each on one H100.", "relaxations of a reference crystal or molecule in each functional, in our DFT code, 8 runs (1 to 5 atoms): 6 to 53 s each on 8 vCPUs (AMD EPYC, AMD EPYC 9755).", "a search for forms and paths with the learned potential PET-MAD-S 1.6, which only proposes structures (89 atoms): 954 s on 8 vCPUs (AMD EPYC).", "a stretch of the search for the lowest path, which is many r²SCAN relaxations and elastic bands, in our DFT code (89 atoms): 221 s on one H100.", "a search for single sites' forms with the learned potential PET-MAD-S 1.6, which only proposes structures, 2 runs (89 to 90 atoms): 175 to 449 s each on 4 vCPUs (AMD EPYC).", "r²SCAN relaxations of one site, in our DFT code, 2 runs (89 to 90 atoms): 147 to 208 s each on 8 vCPUs (AMD EPYC, AMD EPYC 9755)."]}